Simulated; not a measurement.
{"material": "I4/mcm CuAl₂(211) on Pm-3m HoHg(100)", "family": "joints between two conductors", "design": {"substrate": "HoHg", "film": "CuAl2", "fit": 1}, "method": "One abrupt interface between two stoichiometric slabs in vacuum, at 0 K, with the film strained to the substrate. Indices are on the axes of each space group's standard setting. Each crystal was relaxed beforehand in r²SCAN+rVV10 in VASP. The learned potential PET-MAD ranked its faces and endings, and with D3 chose the arrangement, and but for magnetic metals and some other magnets set the film's thinning and inner displacements and each slab's far face, which DFT holds as they are. r²SCAN+rVV10 in our DFT code (PAW, 480 eV, dipole correction) relaxed up to 6 Å on each side of the interface, and the same atoms of each slab alone, for up to three pairs of endings. The values are those of the pair with the highest work of separation less the cost of its two cuts, which is the potential's less what the bare slabs gain in DFT.", "check_against_measurements": {"summary": "The works were compared with published values for 30 pairs. The 6 pairs of solid elements, whose values rest on estimated surface energies, were 0.27 J/m² off (root mean square), but the 24 of a metal on a carbide, nitride or boride, mostly measured as liquid drops and then raised by 28% (the median by which the solid metals' calculated surface energies exceed their liquids' measured surface tensions), were 1.3 J/m² too high on average, and their differences hardly beat predicting none (1.15 against 1.26 J/m²). The work functions of 41 faces, nearly all of elements, were 0.31 eV off, and 0.11 eV too low on average. Works between other compounds, and the distance, are unchecked. About a fifth of the library was added after this comparison: most of its magnets, ordered alloys and semimetals, every crystal of over 24 atoms, and those with Pr, Nd or a noble gas.", "properties": {"work of separation": {"bar": "missed, with an error in a change of 1.18 J/m², against a bar of 0.45 and 1.44 for predicting no change", "least_change_taken_as_resolved": "1.45 J/m²"}, "contact potential": {"bar": "missed, with an error in a change of 0.41 eV, against a bar of 0.30 and 0.82 for predicting no change", "least_change_taken_as_resolved": "0.45 eV"}}}, "known_limit": "Where our DFT code holds a lanthanide's 4f shell in the core, it uses pslibrary's PAW files with an added f projector. That projector was set by agreement with VASP, so a repeat in VASP isn't wholly independent.", "warnings": ["The 4f electrons of Ho are held in the core, as for a trivalent atom, by pslibrary's PAW files with an added f projector that was set by agreement with VASP.", "Nothing tests how far the two crystals would react in time, or whether this interface could be grown. Other faces, endings or oxygen contents can give very different values."], "substrate": {"formula": "HoHg", "space_group": "Pm-3m", "lattice_lengths_A": [3.66, 3.66, 3.66], "face": "(100)", "cells_in_the_ending": 1, "outer_planes_before_relaxing": "Ho, Hg at 1.8 Å", "on_the_relaxed_bare_face": "each element's outermost atom lies at a depth of 0.0 Å for Ho and 1.5 Å for Hg", "bare_work_function_eV": 3.43}, "film": {"formula": "CuAl2", "space_group": "I4/mcm", "lattice_lengths_A": [5.99, 5.99, 4.791], "face": "(211)", "cells_in_the_ending": 1, "outer_planes_before_relaxing": "CuAl, Al₂ at 0.6 Å, CuAl at 1.1 Å, CuAl at 2.4 Å", "on_the_relaxed_bare_face": "each element's outermost atom lies at a depth of 0.0 Å for Cu and 0.3 Å for Al", "note": "The lattice lengths are the unstrained crystal's, and the bare levels the strained film's.", "bare_work_function_eV": 4.28}, "fit": "3 cells of CuAl₂(211) on 8 of HoHg(100), with [11-3] along [012], in 107.2 Å² and 154 atoms; the film is strained by +0.4% and −3.3% in the plane and +1.8% along its normal", "values": {"work_of_separation_J_per_m2": 2.88, "shortest_distance_across_A": 2.74, "contact_potential_eV": 0.85}, "standard_errors": {}, "definitions": {"work_of_separation_J_per_m2": "The energy to part the interface into two relaxed slabs, with the film still strained.", "shortest_distance_across_A": "The shortest distance between an atom of the substrate and one of the film.", "contact_potential_eV": "The film's work function less the substrate's, on the bare faces that join."}, "search": ["the learned potential PET-MAD, with D3's dispersion, relaxed 32 placings of 2 pairs of endings, and has a work of separation of 3.03 J/m² for this one", "HoHg ends, before relaxing and in one cell of its face, in Ho, Hg at 1.8 Å", "CuAl₂ ends, before relaxing and in one cell of its face, in CuAl, Al₂ at 0.6 Å, CuAl at 1.1 Å, CuAl at 2.4 Å", "the potential has no spin, and was given Y in place of Ho"], "other_endings": ["in the same DFT with HoHg ending in Hg, Ho at 1.8 Å, which ranks 0.98 J/m² behind: contact potential −0.09 eV and work of separation 1.97 J/m², with a bare work function of 4.37 eV for HoHg and Al–Hg nearest across (its joined cell's furthest atom, of Ho, moved 0.48 Å)"], "bonding": "shortest distance across 2.74 Å (Cu–Ho, the film's atom first); contacts within 1.17 times their covalent radii and 0.7 Å of both atoms' shortest: Cu–Ho 11.2 per nm² at 2.74–3.42 Å, Al–Ho 24.3 per nm² at 2.92–3.54 Å", "structure": {"cell_A": [[3.66, 7.32, 0.0], [-10.98, 7.32, 0.0], [0.0, 0.0, 40.32]], "symbols": "Hg Ho Hg Ho Hg Ho Hg Ho Hg Ho Hg Ho Hg Ho Hg Ho Hg Ho Hg Ho Hg Ho Hg Ho Hg Ho Hg Ho Hg Ho Hg Ho Hg Ho Hg Ho Hg Ho Hg Ho Hg Ho Hg Ho Hg Ho Hg Ho Hg Ho Hg Ho Hg Ho Hg Ho Hg Ho Hg Ho Hg Ho Hg Ho Cu Al Al Al Al Cu Cu Al Al Al Al Cu Cu Al Al Al Al Cu Cu Al Al Al Al Cu Cu Al Al Al Al Cu Cu Al Al Al Al Cu Cu Al Al Al Al Cu Cu Al Al Al Al Cu Cu Al Al Al Al Cu Cu Al Al Al Al Cu Cu Al Al Al Al Cu Cu Al Al Al Al Cu Cu Al Al Al Al Cu Cu Al Al Al Al Cu Cu Al Al Al Al Cu", "substrate_atoms": 64, "positions_from_the_learned_potential_A": [[-5.49, 9.14, 7.45], [-7.32, 7.32, 9.13], [-5.49, 9.16, 11.02], [-7.32, 7.32, 12.9], [-5.49, 9.15, 14.73], [-7.3, 7.32, 16.64], [-5.42, 9.01, 18.6], [-7.38, 7.28, 20.48], [-5.49, 12.8, 7.45], [-7.32, 10.98, 9.13], [-5.49, 12.82, 11.02], [-7.32, 10.98, 12.9], [-5.49, 12.81, 14.73], [-7.25, 10.94, 16.54], [-5.52, 12.89, 18.37], [-7.32, 11.01, 20.14], [-1.83, 5.48, 7.45], [-3.66, 3.66, 9.13], [-1.83, 5.5, 11.02], [-3.66, 3.66, 12.9], [-1.83, 5.49, 14.73], [-3.67, 3.68, 16.61], [-1.86, 5.45, 18.52], [-3.99, 3.39, 20.39], [-1.83, 9.14, 7.45], [-3.66, 7.32, 9.13], [-1.83, 9.16, 11.02], [-3.66, 7.32, 12.9], [-1.83, 9.15, 14.73], [-3.69, 7.28, 16.6], [-1.91, 9.09, 18.39], [-3.36, 7.37, 20.53], [-5.49, 5.48, 7.45], [-3.66, 10.98, 9.13], [-5.49, 5.5, 11.02], [-3.66, 10.98, 12.9], [-5.49, 5.49, 14.73], [-3.63, 10.99, 16.64], [-5.41, 5.59, 18.67], [-3.89, 11.15, 20.31], [-9.15, 9.14, 7.45], [-7.32, 14.64, 9.13], [-9.15, 9.16, 11.02], [0.0, 0.0, 12.9], [-9.15, 9.15, 14.73], [3.62, 7.34, 16.56], [-9.13, 9.17, 18.43], [-10.92, 7.41, 20.23], [1.83, 5.48, 7.45], [-0.0, 3.66, 9.13], [1.83, 5.5, 11.02], [0.0, 3.66, 12.9], [1.83, 5.49, 14.73], [0.02, 3.67, 16.62], [1.89, 5.44, 18.36], [-0.08, 3.68, 20.5], [-1.83, 1.82, 7.45], [-0.0, 7.32, 9.13], [-1.83, 1.84, 11.02], [0.0, 7.32, 12.9], [-1.83, 1.83, 14.73], [-0.05, 7.33, 16.62], [-1.84, 1.93, 18.43], [0.35, 7.21, 20.27], [-6.93, 13.46, 32.87], [-8.14, 9.47, 32.51], [-5.9, 11.31, 32.36], [1.57, 6.68, 32.46], [-5.72, 8.38, 32.04], [-8.34, 11.82, 31.85], [-4.67, 10.15, 30.54], [-7.14, 13.45, 30.34], [-8.37, 7.97, 30.05], [-7.14, 10.57, 29.94], [1.35, 5.12, 29.63], [-5.93, 8.45, 29.41], [-7.15, 6.78, 28.21], [-4.68, 10.11, 27.99], [-7.16, 11.98, 27.68], [-4.72, 7.23, 27.6], [-7.2, 9.09, 27.22], [1.4, 5.1, 27.05], [-5.97, 10.75, 25.79], [-7.18, 6.79, 25.61], [-4.72, 8.62, 25.3], [-8.41, 11.29, 25.02], [-5.93, 12.99, 24.78], [-7.21, 9.09, 24.6], [-8.41, 7.38, 23.38], [-6.08, 10.73, 23.06], [2.31, 5.19, 22.43], [-5.8, 7.79, 22.97], [-8.73, 9.62, 22.41], [-5.93, 12.94, 22.04], [-0.83, 6.14, 32.87], [-2.04, 2.15, 32.51], [0.2, 3.99, 32.36], [-3.31, 6.68, 32.46], [0.38, 1.06, 32.04], [-2.24, 4.5, 31.85], [-9.55, 10.15, 30.54], [-1.04, 6.13, 30.34], [1.39, 7.97, 30.05], [-1.04, 3.25, 29.94], [-3.53, 5.12, 29.63], [0.17, 1.13, 29.41], [2.61, 6.78, 28.21], [-9.56, 10.11, 27.99], [-1.06, 4.66, 27.68], [-9.6, 7.23, 27.6], [-1.11, 1.76, 27.28], [-3.52, 5.11, 27.07], [0.15, 3.42, 25.9], [2.69, 6.75, 25.65], [-9.57, 8.67, 25.32], [-2.3, 3.95, 25.15], [0.13, 5.78, 25.03], [-1.15, 1.73, 24.75], [1.33, 7.31, 23.45], [0.03, 3.5, 23.47], [-2.5, 4.96, 22.55], [0.12, 0.29, 23.18], [-2.09, 2.15, 22.36], [-0.23, 5.74, 22.54], [-5.71, 6.14, 32.87], [-3.26, 9.47, 32.51], [-4.68, 3.99, 32.36], [-8.19, 6.68, 32.46], [-0.84, 8.38, 32.04], [-3.46, 11.82, 31.85], [-3.45, 2.83, 30.54], [-5.92, 6.13, 30.34], [-3.49, 7.97, 30.05], [-2.26, 10.57, 29.94], [-4.75, 12.44, 29.63], [-1.05, 8.45, 29.41], [-2.27, 6.78, 28.21], [-3.46, 2.79, 27.99], [-5.94, 4.66, 27.68], [0.16, 7.23, 27.6], [-2.31, 9.1, 27.29], [-4.76, 12.43, 27.02], [-4.7, 3.45, 25.88], [-2.28, 6.77, 25.7], [0.14, 8.63, 25.29], [-3.49, 11.14, 25.29], [-4.81, 5.74, 24.89], [-2.26, 9.03, 24.75], [-3.41, 7.2, 23.49], [-4.69, 3.46, 23.39], [-7.26, 5.22, 23.01], [-1.09, 8.11, 22.72], [-3.52, 9.58, 22.75], [-4.99, 5.58, 22.09]], "relaxed_positions_A": [[-5.49, 9.14, 7.45], [-7.32, 7.32, 9.13], [-5.49, 9.16, 11.02], [-7.32, 7.32, 12.9], [-5.49, 9.15, 14.73], [-7.29, 7.33, 16.55], [-5.48, 8.99, 18.48], [-7.46, 7.29, 20.33], [-5.49, 12.8, 7.45], [-7.32, 10.98, 9.13], [-5.49, 12.82, 11.02], [-7.32, 10.98, 12.9], [-5.49, 12.81, 14.73], [-7.27, 10.93, 16.48], [-5.49, 12.88, 18.17], [-7.25, 11.02, 20.02], [-1.83, 5.48, 7.45], [-3.66, 3.66, 9.13], [-1.83, 5.5, 11.02], [-3.66, 3.66, 12.9], [-1.83, 5.49, 14.73], [-3.67, 3.69, 16.55], [-1.89, 5.38, 18.49], [-4.05, 3.38, 20.25], [-1.83, 9.14, 7.45], [-3.66, 7.32, 9.13], [-1.83, 9.16, 11.02], [-3.66, 7.32, 12.9], [-1.83, 9.15, 14.73], [-3.69, 7.25, 16.54], [-1.91, 9.1, 18.23], [-3.4, 7.46, 20.36], [-5.49, 5.48, 7.45], [-3.66, 10.98, 9.13], [-5.49, 5.5, 11.02], [-3.66, 10.98, 12.9], [-5.49, 5.49, 14.73], [-3.64, 10.97, 16.56], [-5.42, 5.62, 18.6], [-3.92, 11.16, 20.14], [-9.15, 9.14, 7.45], [-7.32, 14.64, 9.13], [-9.15, 9.16, 11.02], [0.0, 0.0, 12.9], [-9.15, 9.15, 14.73], [3.62, 7.35, 16.48], [-9.15, 9.18, 18.36], [-11.01, 7.28, 19.95], [1.83, 5.48, 7.45], [-0.0, 3.66, 9.13], [1.83, 5.5, 11.02], [0.0, 3.66, 12.9], [1.83, 5.49, 14.73], [-0.02, 3.66, 16.54], [1.84, 5.38, 18.21], [-0.01, 3.59, 20.38], [-1.83, 1.82, 7.45], [-0.0, 7.32, 9.13], [-1.83, 1.84, 11.02], [0.0, 7.32, 12.9], [-1.83, 1.83, 14.73], [-0.04, 7.32, 16.56], [-1.85, 1.94, 18.36], [0.27, 7.16, 20.1], [-6.93, 13.43, 32.79], [-8.15, 9.44, 32.43], [-5.9, 11.29, 32.28], [1.56, 6.66, 32.38], [-5.72, 8.36, 31.96], [-8.35, 11.8, 31.77], [-4.68, 10.12, 30.46], [-7.14, 13.43, 30.26], [-8.38, 7.95, 29.97], [-7.14, 10.54, 29.86], [1.34, 5.09, 29.55], [-5.93, 8.42, 29.33], [-7.15, 6.76, 28.12], [-4.68, 10.09, 27.91], [-7.17, 11.95, 27.6], [-4.73, 7.21, 27.52], [-7.18, 9.08, 27.11], [1.4, 5.08, 26.95], [-5.94, 10.77, 25.69], [-7.17, 6.79, 25.5], [-4.72, 8.62, 25.16], [-8.38, 11.33, 24.92], [-5.95, 13.04, 24.65], [-7.18, 9.11, 24.5], [-8.39, 7.42, 23.26], [-5.97, 10.81, 23.0], [2.41, 5.26, 22.32], [-5.79, 7.94, 22.7], [-8.6, 9.71, 22.35], [-5.96, 13.03, 21.91], [-0.83, 6.11, 32.79], [-2.05, 2.12, 32.43], [0.2, 3.97, 32.28], [-3.32, 6.66, 32.38], [0.38, 1.03, 31.96], [-2.25, 4.48, 31.77], [-9.56, 10.12, 30.46], [-1.04, 6.11, 30.26], [1.38, 7.95, 29.97], [-1.04, 3.22, 29.86], [-3.54, 5.09, 29.55], [0.17, 1.1, 29.33], [2.61, 6.76, 28.12], [-9.56, 10.09, 27.91], [-1.07, 4.63, 27.6], [-9.61, 7.21, 27.52], [-1.1, 1.74, 27.16], [-3.51, 5.1, 26.96], [0.16, 3.41, 25.79], [2.68, 6.77, 25.53], [-9.59, 8.64, 25.17], [-2.28, 4.01, 24.96], [0.15, 5.77, 24.9], [-1.15, 1.75, 24.62], [1.37, 7.33, 23.31], [0.09, 3.48, 23.33], [-2.44, 5.02, 22.27], [0.16, 0.58, 22.82], [-2.14, 2.21, 22.25], [-0.14, 5.73, 22.4], [-5.71, 6.11, 32.79], [-3.27, 9.44, 32.43], [-4.68, 3.97, 32.28], [-8.2, 6.66, 32.38], [-0.84, 8.36, 31.96], [-3.47, 11.8, 31.77], [-3.46, 2.8, 30.46], [-5.92, 6.11, 30.26], [-3.5, 7.95, 29.97], [-2.26, 10.54, 29.86], [-4.76, 12.41, 29.55], [-1.05, 8.42, 29.33], [-2.27, 6.76, 28.12], [-3.46, 2.77, 27.91], [-5.95, 4.63, 27.6], [0.15, 7.21, 27.52], [-2.31, 9.08, 27.16], [-4.75, 12.42, 26.93], [-4.69, 3.44, 25.76], [-2.26, 6.77, 25.56], [0.15, 8.61, 25.19], [-3.48, 11.18, 25.12], [-4.79, 5.75, 24.74], [-2.25, 9.03, 24.63], [-3.41, 7.24, 23.32], [-4.61, 3.48, 23.25], [-7.23, 5.28, 22.83], [-1.07, 8.13, 22.56], [-3.44, 9.65, 22.6], [-4.94, 5.65, 21.96]], "largest_force_eV_per_A": 0.023}, "run_times": ["structure search with the learned potential PET-MAD and D3 (154 atoms): 193 s on 16 vCPUs (AMD EPYC).", "r²SCAN+rVV10 relaxation of a slab in our DFT code, 3 runs (90 to 154 atoms): 235 to 565 s each on 16 vCPUs (AMD EPYC).", "r²SCAN+rVV10 single point of a slab in our DFT code, 3 runs (90 to 154 atoms): 115 to 779 s each on 16 vCPUs (AMD EPYC).", "r²SCAN+rVV10 relaxation of a slab in our DFT code (64 atoms): 505 s on 16 vCPUs (AMD EPYC).", "r²SCAN+rVV10 single point of a slab in our DFT code, 2 runs (64 atoms): 464 to 580 s each on 16 vCPUs (AMD EPYC, Intel Xeon).", "r²SCAN+rVV10 relaxation of a slab in our DFT code (64 atoms): 204 s on 16 vCPUs (Intel Xeon)."]}